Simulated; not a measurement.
{"formula": "Ba2SnGe3", "space_group": "Fmmm", "property": "orbital make-up of the electronic states", "method": {"name": "r²SCAN, with Löwdin's projections of the states", "program": "our DFT code", "known_error": "In our tests on 61 crystals, our DFT code and VASP agreed within 0.05 eV on a centre and 1 point on a share nine times in ten, but another choice of orbitals often changes a share by 10 to 60% of itself, and typically moves a centre by 0.1 eV, or by 0.3 for an early metal's d and 0.7 for a metal's p."}, "notes": ["Our DFT code projects the states on free atoms' orbitals, made orthogonal by Löwdin's method, and our own script averages over energy, so counts and shares are approximate.", "A shell's centre is the mean energy of the middle 80% of its filled states, over all its element's atoms, and its marks are the means around their 10% and 90% points. Its count includes its share of the bonds, so a formally empty shell has one too.", "Energies are from the Fermi level, and states are counted down to −17 eV. A shell may have gaps between its marks, so its centre is a mean and needn't be a level. Weight in a distant band can pull a mark far out, and the centre too.", "Densities of states are of both spins, and are converged to about 5%, except beside narrow peaks and in dips. Those at the Fermi level are averaged over about 0.1 eV, so beside a steep edge they take in its tail.", "The rest of the states lies in shells that aren't named, such as most elements' outer s, or in no orbital, as between the atoms. Most metals' empty p shells aren't projected on, so their neighbours' counts and shares take in part of that weight.", "The empty d shell of Ba is projected on for the shares, and not for the counts.", "The d shell of Ba is wide enough to take in part of the neighbours' states, so its weight at the Fermi level can be too high.", "These states are calculated without spin–orbit coupling, which would split Ba 5p and Sn 5p."], "values": {"filled_shells": {"Ba 5p": {"electrons_per_atom": 6.0, "centre_eV": -13.83, "lower_mark_eV": -14.1, "upper_mark_eV": -13.3}, "Sn 5s": {"electrons_per_atom": 1.6, "centre_eV": -7.07, "lower_mark_eV": -9.7, "upper_mark_eV": -2.4}, "Sn 5p": {"electrons_per_atom": 3.1, "centre_eV": -2.35, "lower_mark_eV": -7.6, "upper_mark_eV": -0.6}, "Ge 4s": {"electrons_per_atom": 1.5, "centre_eV": -8.4, "lower_mark_eV": -10.6, "upper_mark_eV": -3.3}, "Ge 4p": {"electrons_per_atom": 3.1, "centre_eV": -2.73, "lower_mark_eV": -7.9, "upper_mark_eV": -0.6}}, "states_at_the_fermi_level_per_eV_per_atom": 0.43, "mean_states_per_eV_per_atom_in_ranges_from_the_fermi_level": {"−1.5 to 0 eV": 0.53, "−0.3 to 0 eV": 0.44, "0 to 0.3 eV": 0.42, "0 to 1.5 eV": 0.45}, "shares_at_the_fermi_level_percent": {"Ge 4p": 40, "Ba 5d": 28, "Sn 5p": 14, "Ge 4s": 11, "Sn 5s": 3, "the rest": 4}, "states_at_the_fermi_level_per_eV_per_atom_of_its_element": {"Ba 5d": 0.37, "Sn 5s": 0.077, "Sn 5p": 0.36, "Ge 4s": 0.093, "Ge 4p": 0.35}}, "structure": {"cell": {"a": 8.658, "b": 9.925, "c": 17.194}, "sites": [["Ba", "8f", 0.25, 0.25, 0.25], ["Ba", "8h", 0, 0.2478, 0], ["Sn", "8i", 0, 0, 0.1645], ["Ge", "8i", 0, 0, 0.3418], ["Ge", "16n", 0.2393, 0, 0.4254]], "relaxed_in": "r²SCAN", "starting_structure": "a calculated one from the Alexandria database"}, "ground_state": {"method": "r²SCAN", "program": "our DFT code", "energy_above_hull_meV_per_atom": 103, "magnetic_order": "none"}, "notes_on_the_results": {"notes": ["Within 1.5 eV of the Fermi level the density of states, per eV and atom and averaged over about 0.1 eV, is highest (0.72) at −0.80 eV. Within 1.5 eV of the Fermi level it is lowest (0.37) at +1.35 eV."]}, "run_times": {"this_property": ["Our DFT code, r²SCAN single point with density of states, 2 runs (12 atoms, 6×6×6 k-mesh, 11×11×11 k-mesh for the density of states): 41 to 55 s each on 16 vCPUs (AMD EPYC).", "Of these, the runs added for the analysis of the shells (methods run: r²SCAN) used 11 vCPU-minutes.", "Of these, the runs added for the analysis of the Fermi level (methods run: r²SCAN) used 15 vCPU-minutes.", "A calculation may also rest on runs that weren't added for it."]}}